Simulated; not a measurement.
{"formula": "C16H32N8O4PtS4", "space_group": "P-1", "property": "Bader charges", "method": {"name": "r²SCAN+rVV10, with Bader's analysis of the density", "program": "our DFT code", "known_error": "In our tests on over 100 crystals, our DFT code's and VASP's mean charges of an element differed by 0.01 e in the median, and by about 0.3 e at most, in perchlorates, where our DFT code's match a calculation with all the electrons."}, "notes": ["Sites are numbered by element in the order of the structure's list, and are given only where an element's atoms differ by 0.05 e or more.", "A Bader charge is not an oxidation state: in a salt it's usually smaller, and in an alloy it also counts how the atoms share the space.", "Our own script averages the atoms' charges, and gives any maximum of the density on a bond between two like atoms of a non-metal or metalloid to those atoms.", "The values leave out spin–orbit coupling.", "The remaining notes are on the crystal's structure and ground state.", "In a crystal of molecules, the gap in r²SCAN+rVV10 was typically 35 to 45% narrower than by G₀W₀ in our tests."], "structure": {"cell": {"a": 8.515, "b": 9.171, "c": 9.339, "alpha": 85.15, "beta": 67.47, "gamma": 65.72}, "sites": [["N", "2i", 0.0843, 0.8871, 0.6377], ["N", "2i", 0.1481, 0.6072, 0.8702], ["N", "2i", 0.2613, 0.0183, 0.4859], ["N", "2i", 0.4635, 0.4921, 0.8129], ["H", "2i", 0.0224, 0.1124, 0.2623], ["H", "2i", 0.0101, 0.4874, 0.8281], ["H", "2i", 0.0259, 0.7068, 0.8979], ["H", "2i", 0.0855, 0.6828, 0.5617], ["H", "2i", 0.1629, 0.7957, 0.4085], ["H", "2i", 0.1913, 0.3632, 0.8909], ["H", "2i", 0.2232, 0.2588, 0.4532], ["H", "2i", 0.2478, 0.421, 0.6985], ["H", "2i", 0.2669, 0.6253, 0.1967], ["H", "2i", 0.3117, 0.6801, 0.5048], ["H", "2i", 0.3024, 0.9458, 0.3881], ["H", "2i", 0.2995, 0.4619, 0.3156], ["H", "2i", 0.3748, 0.1534, 0.5507], ["H", "2i", 0.3825, 0.4239, 0.112], ["H", "2i", 0.4484, 0.1104, 0.3472], ["H", "2i", 0.465, 0.3797, 0.8091], ["Pt", "1a", 0, 0, 0], ["C", "2i", 0.144, 0.0029, 0.6231], ["C", "2i", 0.1503, 0.4612, 0.8194], ["C", "2i", 0.1662, 0.7549, 0.521], ["C", "2i", 0.3017, 0.6221, 0.8576], ["C", "2i", 0.3304, 0.1424, 0.4585], ["C", "2i", 0.3655, 0.0864, 0.058], ["C", "2i", 0.3619, 0.504, 0.2038], ["C", "2i", 0.4794, 0.9262, 0.0898], ["O", "2i", 0.2031, 0.1888, 0.1293], ["O", "2i", 0.4515, 0.8395, 0.2], ["S", "2i", 0.0683, 0.1366, 0.7797], ["S", "2i", 0.3019, 0.8028, 0.8943]], "relaxed_in": "r²SCAN+rVV10", "starting_structure": "a measured one from the Crystallography Open Database"}, "values": {"mean_charges_e": {"N": -1.32, "H": 0.16, "Pt": 0.27, "C": 0.64, "O": -1.28, "S": -0.03}, "charges_of_unlike_sites_e": {"H1": 0.5, "H2": 0.07, "H3": 0.5, "H4": 0.05, "H5": 0.06, "H6": 0.07, "H7": 0.02, "H8": 0.02, "H9": 0.08, "H10": 0.03, "H11": 0.51, "H12": 0.01, "H13": 0.06, "H14": 0.06, "H15": 0.08, "H16": 0.51, "C1": 1.03, "C2": 0.33, "C3": 0.35, "C4": 0.99, "C5": 0.34, "C6": 0.87, "C7": 0.33, "C8": 0.85}, "mean_basin_volumes_Å3": {"N": 12.8, "H": 5.5, "Pt": 20.8, "C": 7.9, "O": 17.6, "S": 24.3}}, "ground_state": {"method": "r²SCAN+rVV10", "program": "our DFT code", "energy_above_hull_meV_per_atom": 168, "magnetic_order": "none"}, "notes_on_the_results": {"notes": ["The basins leave out 3% of the cell, where the density is under 0.001 electrons per bohr³."]}, "run_times": {"this_property": ["Our DFT code, r²SCAN+rVV10 single point with Bader charges (65 atoms, 80 k-points): 42 s on 16 vCPUs (AMD EPYC)."]}}